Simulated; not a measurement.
{"formula": "C12H16F6O6", "space_group": "P2_12_12", "property": "spin–orbit splittings at the band edges", "method": {"name": "r²SCAN with spin–orbit coupling", "program": "dft", "known_error": "In our tests on 11 semiconductors with no atom heavier than tellurium, r²SCAN's split-off energies were typically 5% under the measured ones (in Carrier and Wei, arXiv:cond-mat/0403409), while its gaps are usually too narrow, and its spin splittings have had only one test against measurement (Sakano et al., arXiv:1205.3005)."}, "notes": ["The bands, and so the gap, were made self-consistent with spin–orbit coupling, with no atom moved.", "Coordinates of k are in the reciprocal axes of the conventional cell.", "The remaining notes are on the crystal's structure and ground state.", "In a crystal of molecules, the gap in r²SCAN+rVV10 was typically 35 to 45% narrower than by G₀W₀ in our tests."], "values": {"r²SCAN_gap_without_the_coupling_eV": 5.77, "r²SCAN_gap_with_the_coupling_eV": 5.77, "valence_top_at": "near k = (0.33, 0, 0)", "conduction_bottom_at": "near k = (0.46, 0, 0)", "valence_spin_splitting_meV": 0, "conduction_spin_splitting_meV": 0}, "structure": {"cell": {"a": 4.938, "b": 19.305, "c": 7.799}, "sites": [["C", "4c", 0.0183, 0.1006, 0.409], ["C", "4c", 0.0315, 0.3987, 0.1001], ["C", "4c", 0.0555, 0.3218, 0.1465], ["C", "4c", 0.107, 0.9716, 0.4092], ["C", "4c", 0.1872, 0.8416, 0.4074], ["C", "4c", 0.2561, 0.813, 0.7], ["H", "4c", 0.0928, 0.7907, 0.4009], ["H", "4c", 0.0117, 0.2618, 0.9488], ["H", "4c", 0.1474, 0.6956, 0.1832], ["H", "4c", 0.154, 0.107, 0.5186], ["H", "4c", 0.143, 0.1073, 0.2943], ["H", "4c", 0.2379, 0.9774, 0.2964], ["H", "4c", 0.2377, 0.9777, 0.5217], ["H", "4c", 0.1671, 0.3469, 0.6963], ["O", "4c", 0.0454, 0.781, 0.7088], ["O", "4c", 0.1455, 0.3433, 0.4378], ["O", "4c", 0.1607, 0.2851, 0.0077], ["F", "4c", 0.1107, 0.5661, 0.2173], ["F", "4c", 0.0957, 0.5937, 0.9488], ["F", "4c", 0.2237, 0.9287, 0.9151]], "relaxed_in": "r²SCAN+rVV10", "starting_structure": "a measured one from the Crystallography Open Database"}, "ground_state": {"method": "r²SCAN+rVV10", "program": "dft", "energy_above_hull_meV_per_atom": 242, "magnetic_order": "none"}, "notes_on_the_results": {"notes": ["Without the coupling, neither edge is a threefold level that lies clear of the other bands, so no split-off energy is given.", "Spins at the valence edge: the band's two branches lie within 1 meV of each other. The edge is a valley away from the k-points at which time reversal makes them meet, so it has no linear coefficient.", "Spins at the conduction edge: the band's two branches lie within 1 meV of each other. The edge lies 0.053 Å⁻¹ from the zone-boundary point k = (0.5, 0, 0), where time reversal makes them meet, and 9.6 meV lower than the band there. That is more than the splitting, so the edge has been moved by something else, and no linear coefficient describes it.", "The remaining notes are on the crystal's structure and ground state.", "Its volume ends 6% smaller than in the measured structure from which it began. The calculation leaves out thermal and zero-point expansion."]}, "run_times": {"this_property": ["r²SCAN single point, 2 runs (80 atoms): 27 s (18 k-points) and 34 s (48 k-points) on 16 vCPUs (Intel Xeon).", "r²SCAN single point with band energies, 2 runs (80 atoms, 18 k-points): 27 s (bands at 40 k-points) and 28 s (bands at 27 k-points) on 16 vCPUs (AMD EPYC).", "r²SCAN+SOC single point with band energies (80 atoms, 18 k-points, with a search for the band edges over many further k-points): 6.2 min on 16 vCPUs (Intel Xeon).", "Together these used 2.2 vCPU-hours."]}}